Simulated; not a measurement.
{"formula": "YCuSn", "space_group": "P6_3/mmc", "property": "Bader charges", "method": {"name": "r²SCAN, with Bader's analysis of the density", "program": "our DFT code", "known_error": "In our tests on over 100 crystals, our DFT code's and VASP's mean charges of an element differed by 0.01 e in the median, and by about 0.3 e at most, in perchlorates, where our DFT code's match a calculation with all the electrons."}, "notes": ["A Bader charge is not an oxidation state: in a salt it's usually smaller, and in an alloy it also counts how the atoms share the space.", "Our own script averages the atoms' charges, and gives any maximum of the density on a bond between two like atoms of a non-metal or metalloid to those atoms.", "Electrons between the atoms, as in an electride, count as an atom's unless the density has a maximum there.", "The values leave out spin–orbit coupling."], "caution": "The crystal's structure or ground state is in some doubt; see the notes after the results.", "values": {"mean_charges_e": {"Y": 1.67, "Cu": -0.57, "Sn": -1.11}, "mean_basin_volumes_Å3": {"Y": 16.6, "Cu": 18.7, "Sn": 30.4}}, "structure": {"cell": {"a": 4.466, "c": 7.599}, "sites": [["Y", "2a", 0, 0, 0], ["Cu", "2c", "1/3", "2/3", 0.25], ["Sn", "2d", "1/3", "2/3", 0.75]], "relaxed_in": "r²SCAN", "starting_structure": "a calculated one from the Open Quantum Materials Database"}, "ground_state": {"method": "r²SCAN", "program": "our DFT code", "energy_above_hull_meV_per_atom": 50, "magnetic_order": "none"}, "notes_on_the_results": {"notes": ["The remaining notes are on the crystal's structure and ground state.", "The crystal lies 50 meV per atom above another structure of this formula, one from our own calculations in space group F-43m."]}, "run_times": {"this_property": ["Our DFT code, r²SCAN single point with Bader charges (6 atoms, 847 k-points): 16 s on 4 vCPUs (Intel Xeon)."]}}